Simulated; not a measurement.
{"formula": "NaLiO", "space_group": "P4/nmm", "property": "refractive index and optical absorption", "method": {"name": "r²SCAN by independent particles, moved to HSE06's gap, without excitons, local fields, phonons or spin–orbit coupling", "program": "dft", "known_error": "In our tests on 54 crystals with direct gaps over 1.2 eV, it missed the refractive index measured below the gap by 3% on average, while Abbe numbers were about a quarter too high, and absorption near the edge was often only half the measured."}, "notes": ["The onsets rest on HSE06's gap, which is too narrow in such oxides, and leave out excitons, which lower a real edge and so take back some of that error: little of it in MgO, and more than all of it in cubic Li₂O.", "The remaining notes are on the crystal's structure and ground state.", "The gap in r²SCAN is typically 20 to 30% too narrow, by our tests."], "values": {"refractive_index_at_long_wavelengths": 1.61, "electronic_permittivity": 2.6, "refractive_index_at_589_nm": 1.64, "refractive_index_at_589_nm_by_polarisation": {"across c": 1.63, "along c": 1.66}, "birefringence_at_long_wavelengths": 0.027, "birefringence_at_589_nm": 0.03, "abbe_number": 38, "onset_of_direct_absorption_at_1_per_μm_eV": 5.11, "onset_above_band_gap_eV": 0.01, "onset_of_direct_absorption_at_10_per_μm_eV": 5.51, "direct_absorption_at_589_nm_per_μm": 0, "efficiency_of_an_ideal_solar_cell_0.5_μm_thick_by_direct_absorption_percent": 0.0}, "structure": {"origin_choice": 2, "cell": {"a": 3.347, "c": 5.306}, "sites": [["Na", "2c", 0.25, 0.25, 0.3562], ["Li", "2a", 0.75, 0.25, 0], ["O", "2c", 0.25, 0.25, 0.8001]], "relaxed_in": "r²SCAN", "starting_structure": "a calculated one from the Open Quantum Materials Database"}, "ground_state": {"method": "r²SCAN", "program": "dft", "energy_above_hull_meV_per_atom": 8, "magnetic_order": "none"}, "notes_on_the_results": {"notes": ["Every transition is moved up by 0.89 eV, which makes the least direct gap 5.10 eV, as in HSE06. That is also its band gap.", "The transition across r²SCAN's least direct gap, at Γ, is allowed: its Kane energy 2|p|²/m is 3.58 eV, as a mean over polarisations (5.4 across c and 0.00 along c). That is summed over the 2 transitions within about 0.03 eV of the lowest.", "Some polarisation reaches 1 per μm at 5.10 eV, and at 5.38 eV all of them do, a spread of 0.27 eV. By axis, it is first reached at 5.10 eV across c and 5.38 eV along c.", "Up to 12 eV, the mean ε₂, smoothed by 0.1 eV, has peaks of 2.9 at 9.7 eV and 3.6 at 11.1 eV."]}, "run_times": {"this_property": ["HSE06 single point with band energies (6 atoms, 108 k-points, bands at 2 k-points): 6 s on 16 vCPUs (Intel Xeon 6975P-C).", "r²SCAN single point with independent-particle optics (6 atoms, 294 k-points, 147-point k-mesh for the optics, 34 bands, k·p interpolation between the k-points): 20 s on 4 vCPUs (Intel Xeon).", "r²SCAN single point with independent-particle optics (6 atoms, 294 k-points, 1 k-point for the optics, 10 empty bands): 6 s on 4 vCPUs (Intel Xeon).", "Together these used 3.3 vCPU-minutes."]}}